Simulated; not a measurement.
{"formula": "K2CuAuBr6", "space_group": "I4/mmm", "property": "Bader charges", "method": {"name": "r²SCAN+rVV10, with Bader's analysis of the density", "program": "our DFT code", "known_error": "In our tests on over 100 crystals, our DFT code's and VASP's mean charges of an element differed by 0.01 e in the median, and by about 0.3 e at most, in perchlorates, where our DFT code's match a calculation with all the electrons."}, "notes": ["Sites are numbered by element in the order of the structure's list, and are given only where an element's atoms differ by 0.05 e or more.", "A Bader charge is not an oxidation state: in a salt it's usually smaller, and in an alloy it also counts how the atoms share the space.", "Our own script averages the atoms' charges, and gives any maximum of the density on a bond between two like atoms of a non-metal or metalloid to those atoms.", "The values leave out spin–orbit coupling.", "The remaining notes are on the crystal's structure and ground state.", "r²SCAN binds monovalent Cu in halides too weakly against divalent Cu and the metal, by 0.3 to 0.5 eV for each Cu atom in our tests against measurement. So it makes the real CuCl, CuBr and CuI unstable, and halides with less Cu too stable.", "r²SCAN+rVV10 puts Cu's and Ag's filled d levels too high, so such a compound's gap is typically 1 to 2 eV too narrow, and can close."], "values": {"mean_charges_e": {"K": 0.89, "Cu": 0.68, "Au": 0.47, "Br": -0.49}, "charges_of_unlike_sites_e": {"Br1": -0.59, "Br2": -0.44}, "mean_basin_volumes_Å3": {"K": 24.5, "Cu": 12.2, "Au": 19.9, "Br": 35.8}}, "structure": {"cell": {"a": 7.371, "c": 10.888}, "sites": [["K", "4d", 0, 0.5, 0.25], ["Cu", "2a", 0, 0, 0], ["Au", "2b", 0, 0, 0.5], ["Br", "4e", 0, 0, 0.2135], ["Br", "8h", 0.2604, 0.2604, 0]], "relaxed_in": "r²SCAN+rVV10", "starting_structure": "a calculated one from the Open Quantum Materials Database"}, "ground_state": {"method": "r²SCAN+rVV10", "program": "our DFT code", "energy_above_hull_meV_per_atom": 22, "magnetic_order": "none"}, "run_times": {"this_property": ["Our DFT code, r²SCAN+rVV10 single point with Bader charges (10 atoms, 5×5×5 k-mesh): 31 s on 4 vCPUs (Intel Xeon)."]}}